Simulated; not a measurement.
{"formula": "ZnCrRhO4", "space_group": "Imma", "property": "lattice thermal conductivity", "of": {"temperature_K": 600}, "method": {"name": "the phonons' Boltzmann equation with three-phonon, four-phonon and isotope scattering but none by spins, and wave-like tunnelling between branches, on forces from r²SCAN+U", "program": "The DFT code, phono3py 4.13 and FourPhonon 1.3, with our own scripts for the force constants", "known_error": "In our test of r²SCAN near 300 K on 44 crystals that are bonded in three dimensions, it lay typically 13% above single crystals' measured values and 50% above polycrystals', and one in ten was off by a factor of 2. None of those was a metal or a magnet, or held hydrogen."}, "notes": ["The conductivity is a mean over directions, for the perfect lattice as it is at 0 K, whether or not that survives to this temperature.", "The force constants were fitted to the forces in 50 randomly displaced supercells, with Born charges found by perturbation theory with PBEsol+U, on the crystal as relaxed in that, with a U of 2.8 eV on Cr.", "The strongest bonds set the cubic forces' share, which says little of a loosely held atom.", "The carriers' medians are weighted by the heat that each mode carries, and that of the free path needn't be the product of the other two. These medians follow whichever modes still carry the heat, so more scattering can raise them.", "Branches are counted from the lowest at each wavevector.", "The phonons' mesh has 630 wavevectors, and a listed mode's share of the heat is that of all its equivalent wavevectors together. The modes nearest Γ also stand for the longer waves that the mesh misses, so their shares, and those of the lowest frequencies, depend on the mesh.", "Tunnelling between branches is in the conductivity, and is left out of the shares of the heat and of the medians.", "The crystal is taken as perfectly ordered, and any mixing of its elements on one kind of site, as in a solid solution, would usually lower the conductivity, and greatly if their masses differ widely.", "An element's sites are numbered in the order in which the structure lists them.", "The heat capacity and the diffusivity too are the vibrations' alone.", "Wavevectors q are in the reciprocal axes of the conventional cell.", "The remaining notes are on the crystal's structure and ground state.", "In our tests on oxides, the gap in r²SCAN with a U missed measured ones by 0.5 eV on average, and was about as often too wide as too narrow.", "r²SCAN+U can choose the wrong magnetic order, or give one to a crystal that really has none."], "structure": {"cell": {"a": 5.887, "b": 6.036, "c": 8.395}, "sites": [["Zn", "4e", 0, 0.25, 0.6299], ["Cr", "4c", 0.25, 0.25, 0.25], ["Rh", "4a", 0, 0, 0], ["O", "8h", 0, 0.0254, 0.2444], ["O", "8i", 0.2333, 0.25, 0.013]], "relaxed_in": "r²SCAN+U (U = 1 eV on Cr)", "starting_structure": "a calculated one from the Alexandria database"}, "values": {"conductivity_W_per_m_K": 21, "conductivity_by_axis_W_per_m_K": {"a": 20, "b": 23, "c": 20}, "isotopically_pure_conductivity_W_per_m_K": 21, "conductivity_in_100_nm_grains_W_per_m_K": 11, "conductivity_by_axis_within_one_100_nm_grain_W_per_m_K": {"a": 10, "b": 12, "c": 9.5}, "frequency_below_which_heat_is_carried_in_100_nm_grains_cm-1": {"50%": 103, "90%": 253}, "percent_of_heat_by_the_lowest_three_branches_in_100_nm_grains": 70, "lattice_thermal_diffusivity_mm2_per_s": 5.9, "isochoric_heat_capacity_MJ_per_m3_K": 3.57, "heat_carriers": {"median_free_path_nm": 100, "median_speed_km_per_s": 3.4, "median_lifetime_ps": 24, "percent_of_heat_capacity_that_carries_half_the_heat": 0.81}, "frequency_below_which_heat_is_carried_cm-1": {"50%": 74, "90%": 211}, "percent_of_heat_by_frequency_cm-1": {"0 to 50": 28, "50 to 100": 41, "100 to 150": 16, "150 to 200": 4, "200 to 250": 6, "250 to 300": 3, "over 300": 3}, "percent_of_heat_by_branch": {"1": 28, "2": 37, "3": 19, "4": 1, "5": 0, "6": 0, "7 to 42": 14}, "modes_that_carry_the_most_heat": [{"branch": 2, "at": "q = (0, 0, 1/5)", "equivalent_wavevectors": 2, "frequency_cm-1": 27, "speed_km_per_s": 3.4, "lifetime_ps": 280, "percent_of_heat": 2.8}, {"branch": 2, "at": "q = (1/9, 1/7, 1/5)", "equivalent_wavevectors": 8, "frequency_cm-1": 44, "speed_km_per_s": 3.5, "lifetime_ps": 87, "percent_of_heat": 2.6}, {"branch": 2, "at": "q = (0, 1/7, 0)", "equivalent_wavevectors": 2, "frequency_cm-1": 27, "speed_km_per_s": 3.4, "lifetime_ps": 250, "percent_of_heat": 2.5}, {"branch": 2, "at": "q = (1/9, 1/7, 0)", "equivalent_wavevectors": 4, "frequency_cm-1": 35, "speed_km_per_s": 3.6, "lifetime_ps": 130, "percent_of_heat": 2.3}, {"branch": 1, "at": "q = (1/9, 1/7, 0)", "equivalent_wavevectors": 4, "frequency_cm-1": 34, "speed_km_per_s": 3.4, "lifetime_ps": 130, "percent_of_heat": 2.1}, {"branch": 1, "at": "q = (0, 0, 1/5)", "equivalent_wavevectors": 2, "frequency_cm-1": 27, "speed_km_per_s": 3.4, "lifetime_ps": 210, "percent_of_heat": 2.1}, {"branch": 3, "at": "q = (1/9, 1/7, 1/5)", "equivalent_wavevectors": 8, "frequency_cm-1": 86, "speed_km_per_s": 6.4, "lifetime_ps": 19, "percent_of_heat": 1.9}, {"branch": 3, "at": "q = (1/9, 0, 0)", "equivalent_wavevectors": 2, "frequency_cm-1": 42, "speed_km_per_s": 6.5, "lifetime_ps": 69, "percent_of_heat": 1.8}], "heat_capacity_weighted_anharmonic_linewidth_percent_of_frequency": 1.0, "cubic_forces_at_classical_thermal_displacements_percent_of_harmonic": 21, "four_phonon_percent_of_heat_carrying_phonons_scattering": 9, "tunnelling_percent_of_conductivity": 2}, "ground_state": {"method": "r²SCAN+U", "program": "dft", "energy_above_hull_meV_per_atom": 0, "magnetic_order": "antiferromagnetic"}, "notes_on_the_results": {"notes": ["The forces are those of the antiferromagnetic state that was calculated, at 0 K. Its spins then have less symmetry than the crystal, so the fit averages the force constants over their domains, and misses the harmonic forces by 0.7%. Heat that the spins carry is left out, and so is their scattering of phonons. That scattering would lower the lattice's part, above all where the spins are disordered. In our test at 300 K, MnF₂, MnO and MnTe, and NiO and Fe₂O₃ with a U, came out at 0.7 to 1.4 times their measured conductivities, but Cr₂O₃ at 3.4 times.", "The conductivity would be 11% higher without four-phonon scattering, and unchanged in the relaxation-time approximation.", "Our own correction for the longest sound waves, which phono3py's mesh samples poorly, gives 13% of the conductivity.", "The grains' walls are taken to scatter every phonon. The conductivity in grains includes 0.37 W/(m K) of tunnelling, which was calculated again with the walls' scattering added to the modes' widths. The values by axis within one grain include tunnelling.", "By the fitted force constants, the lowest optical mode at Γ is 170 cm⁻¹, moving the atoms mostly along b, with 54% of its kinetic energy on Zn, 36% on Rh and 10% on O; and the lowest mode of the waves that double the cell, at q = (1/2, 0, 1/2), is 95 cm⁻¹, with 49% of its kinetic energy on Rh, 21% on O (11% on O1 and 10% on O2), 19% on Zn and 11% on Cr. A mode can be low because its atoms are heavy, so these shares needn't show which atom is held most loosely.", "A separate calculation of its harmonic spectrum, by frozen waves, found no imaginary mode at its own wavevectors."]}, "run_times": {"this_property": ["Drawing of randomly displaced supercells: 2 s on 4 vCPUs (AMD EPYC).", "r²SCAN+U single point, 54 runs (spin-polarised): from 26 s (140 atoms, 3 k-points) to 3.4 min (140 atoms, 6 k-points) on 16 vCPUs, summing to 71 min.", "PBEsol+U single point (28 atoms, 32 k-points, spin-polarised): 37 s on 4 vCPUs (Intel Xeon).", "PBEsol+U single point, 2 runs (28 atoms, spin-polarised): 35 s (192 k-points) and 40 s (147 k-points) on 16 vCPUs (Intel Xeon).", "PBEsol+U relaxation (28 atoms, 64 k-points, spin-polarised, 6 steps): 30 s on 16 vCPUs (Intel Xeon).", "PBEsol+U single point with band energies, 2 runs (28 atoms, 147 k-points, spin-polarised): 24 s (bands at 81 k-points) and 33 s (bands at 6 k-points) on 16 vCPUs.", "PBEsol+U DFPT permittivity and Born charges with their ground state (28 atoms, 81 k-points, further k-points of its own for the field's response, spin-polarised): 3.9 min on 16 vCPUs (Intel Xeon).", "phono3py and FourPhonon, phonon Boltzmann transport with three-phonon scattering and randomly sampled four-phonon processes, after a fit of force constants to given forces (14 atoms, 630 three-phonon q-points): 4.2 min on 16 vCPUs (AMD EPYC).", "Together these used 22 vCPU-hours."]}}